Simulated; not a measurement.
{"formula": "KCoF3", "space_group": "Pm-3m", "property": "the elastic constants, and the bulk, shear and Young's moduli", "method": {"name": "small strains, starting from the crystal as relaxed in BLYP", "program": "our DFT code", "run_in": "BLYP", "as_run": ["Our DFT code strained the relaxed crystal, in BLYP."], "in_general": "The cell is strained slightly along each independent direction, its atoms are relaxed, and the elastic constants are read from the stresses, in the ground state's own method and magnetic order. The moduli are Hill's means for a dense polycrystal at 0 K. They say how a perfect crystal gives at first, and nothing of when it yields or breaks. Our DFT code, VASP or ABINIT gives the forces and stresses, and our own scripts fit the constants to them. Outside our DFT code they also relax the atoms, and they correct VASP's stress for its cutoff."}, "notes": ["Our DFT code strained the relaxed crystal, in BLYP."], "structure": {"cell": {"a": 4.154}, "sites": [["K", "1a", 0, 0, 0], ["Co", "1b", 0.5, 0.5, 0.5], ["F", "3c", 0, 0.5, 0.5]], "relaxed_in": "BLYP", "starting_structure": "a measured one from the Crystallography Open Database"}, "values": {"bulk_modulus_in_GPa": null, "shear_modulus_in_GPa": null, "Young's_modulus_in_GPa": null}, "notes_on_the_results": {"notes": ["Stiffness: no result. This state's structure is not its own minimum, so it has no elastic constants."]}}